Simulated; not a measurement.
{"formula": "NaGdTiO4", "space_group": "Pbcm", "property": "orbital make-up of the electronic states", "method": {"name": "r²SCAN, with Löwdin's projections of the states", "program": "our DFT code", "known_error": "In our tests on 61 crystals, our DFT code and VASP agreed within 0.05 eV on a centre and 1 point on a share nine times in ten, but another choice of orbitals often changes a share by 10 to 60% of itself, and typically moves a centre by 0.1 eV, or by 0.3 for an early metal's d and 0.7 for a metal's p."}, "notes": ["Our DFT code projects the states on free atoms' orbitals, made orthogonal by Löwdin's method, and our own script averages over energy, so counts and shares are approximate.", "A shell's centre is the mean energy of the middle 80% of its filled states, over all its element's atoms, and its marks are the means around their 10% and 90% points. Its count includes its share of the bonds, so a formally empty shell has one too.", "What a shell has below the lowest energy that is counted, as in the 2s bands of N, O and F, is left out, so its count can be short.", "r²SCAN puts Gd's filled 4f states about 3 eV too high, and its empty ones too low.", "Energies are from the valence-band top, and states are counted down to −12 eV. A shell may have gaps between its marks, so its centre is a mean and needn't be a level. Weight in a distant band can pull a mark far out, and the centre too.", "The shares of the highest filled and the lowest empty state are means over any states that are degenerate with them. Those within 0.3 eV can differ, since a flatter band nearby can outweigh that state.", "The rest of the states lies in shells that aren't named, such as most elements' outer s, or in no orbital, as between the atoms. Most metals' empty p shells aren't projected on, so their neighbours' counts and shares take in part of that weight.", "The d shell of Gd is wide enough to take in part of the neighbours' states, so its weight in the filled states can be too high.", "These states are calculated without spin–orbit coupling, which would split Gd 4f.", "The remaining notes are on the crystal's structure and ground state.", "In a wide-gap oxide of Ti, V, Nb, Ta, Mo or W, the gap in r²SCAN is typically 0 to 15% below the measured edge of absorption, by our tests.", "r²SCAN can choose the wrong magnetic order, or give one to a crystal that really has none."], "structure": {"cell": {"a": 12.571, "b": 5.353, "c": 5.252}, "sites": [["Na", "4d", 0.0854, 0.0016, 0.25], ["Gd", "4d", 0.3929, 0.0203, 0.25], ["Ti", "4d", 0.2329, 0.5073, 0.25], ["O", "4c", 0.2564, 0.25, 0], ["O", "4c", 0.7181, 0.25, 0], ["O", "4d", 0.0951, 0.5399, 0.25], ["O", "4d", 0.4334, 0.4417, 0.25]], "relaxed_in": "r²SCAN", "starting_structure": "a calculated one from the Materials Project"}, "values": {"filled_shells": {"Gd 5d": {"electrons_per_atom": 1.2, "centre_eV": -2.19, "lower_mark_eV": -3.9, "upper_mark_eV": -0.7}, "Gd 4f": {"electrons_per_atom": 7.1, "centre_eV": -2.12, "lower_mark_eV": -2.5, "upper_mark_eV": -1.5}, "Ti 3d": {"electrons_per_atom": 2.0, "centre_eV": -3.02, "lower_mark_eV": -4.1, "upper_mark_eV": -1.4}, "O 2p": {"electrons_per_atom": 4.9, "centre_eV": -1.93, "lower_mark_eV": -3.8, "upper_mark_eV": -0.4}}, "shares_within_0.3_eV_of_the_valence_band_top_percent": {"O 2p": 89, "Gd 4f": 6, "Gd 5d": 2, "Ti 3d": 1, "the rest": 3}, "shares_within_0.3_eV_of_the_conduction_band_bottom_percent": {"Ti 3d": 93, "O 2p": 3, "Gd 5d": 2, "Gd 4f": 1, "the rest": 1}, "shares_of_the_highest_filled_state_percent": {"O 2p": 93, "Gd 4f": 4, "Gd 5d": 1, "the rest": 1}, "shares_of_the_lowest_empty_state_percent": {"Ti 3d": 96, "Gd 5d": 3, "Gd 4f": 1, "the rest": 1}}, "ground_state": {"method": "r²SCAN", "program": "our DFT code", "energy_above_hull_meV_per_atom": 13, "magnetic_order": "antiferromagnetic"}, "run_times": {"this_property": ["Our DFT code, r²SCAN single point with density of states (28 atoms, 75 k-points, 605-point k-mesh for the density of states, spin-polarised): 3.3 min on 16 vCPUs (AMD EPYC)."]}}